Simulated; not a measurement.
{"series": "The Σ77 (8-23)[11-2] symmetric tilt boundary in fcc crystals", "what_changes": "the crystal", "about": "These values are gathered from the members' own records, and the series may have further members that aren't given here. A pair of members is compared in the methods that have both. The methods disagree on it if two put it in opposite orders, each by more than any stated margin, and it's otherwise too close to tell if one is within that margin. Signs are counted likewise. A percentage is null where the mean size is within the margin. Agreement between methods doesn't show that they're right.", "quantities": [{"quantity": "the boundary's energy, in J/m²", "methods_and_checks": ["DFT at 0 K in the DFT code, on the lowest form that a search with potentials found, but for any that was set aside. r²SCAN relaxed it, and PBEsol and RPBE are single points, scaled to their own bulk volumes. The parted faces keep the boundary's repeat, with no larger reconstruction, and may keep part of the boundary. This sort missed its lab check, of clean boundaries in metals. The median of three of our higher-energy boundaries stood for a polycrystal. The energies were measured hot, and ours are at 0 K. Works of separation are unchecked."], "members": [{"member": "Al", "r²SCAN": 0.577, "PBEsol": 0.485, "RPBE": 0.431}, {"member": "Cu", "r²SCAN": 0.806, "PBEsol": 0.846, "RPBE": 0.658}, {"member": "Ir", "r²SCAN": 1.744, "PBEsol": 1.882, "RPBE": 1.589}, {"member": "Rh", "note": "Few or none of the search's random starts led straight to this form, so a lower one may well exist. The grains are distorted even in their middles (an atom's neighbours lie up to 0.14 Å from their places), so the two boundaries interact. ", "r²SCAN": 1.426, "PBEsol": 1.56, "RPBE": 1.278}], "agreement": {"margin": 0.02, "all methods": {"on_each_member's_sign": {"agree": 4, "disagree": 0}, "on_each_pair's_order": {"agree": 6, "disagree": 0}}, "PBEsol against r²SCAN": {"on_each_member's_sign": {"agree": 4, "disagree": 0}, "on_each_pair's_order": {"agree": 6, "disagree": 0}, "mean_difference": 0.055, "mean_absolute_difference_as_percent_of_the_mean_size": 8.9, "mean_absolute_difference_in_changes_between_members_as_percent_of_their_mean_size": 19.0}, "RPBE against r²SCAN": {"on_each_member's_sign": {"agree": 4, "disagree": 0}, "on_each_pair's_order": {"agree": 6, "disagree": 0}, "mean_difference": -0.149, "mean_absolute_difference_as_percent_of_the_mean_size": 13.1, "mean_absolute_difference_in_changes_between_members_as_percent_of_their_mean_size": 0.7}}}, {"quantity": "the work of separation, in J/m²", "methods_and_checks": ["DFT at 0 K in the DFT code, on the lowest form that a search with potentials found, but for any that was set aside. r²SCAN relaxed it, and PBEsol and RPBE are single points, scaled to their own bulk volumes. The parted faces keep the boundary's repeat, with no larger reconstruction, and may keep part of the boundary. This sort missed its lab check, of clean boundaries in metals. The median of three of our higher-energy boundaries stood for a polycrystal. The energies were measured hot, and ours are at 0 K. Works of separation are unchecked."], "members": [{"member": "Al", "r²SCAN": 1.68, "PBEsol": 1.83, "RPBE": 1.38}, {"member": "Cu", "r²SCAN": 2.96, "PBEsol": 3.11, "RPBE": 2.08}, {"member": "Ir", "r²SCAN": 4.68, "PBEsol": 4.97, "RPBE": 3.8}, {"member": "Rh", "note": "Few or none of the search's random starts led straight to this form, so a lower one may well exist. The grains are distorted even in their middles (an atom's neighbours lie up to 0.14 Å from their places), so the two boundaries interact. ", "r²SCAN": 4.06, "PBEsol": 4.4, "RPBE": 3.19}], "agreement": {"margin": 0.04, "all methods": {"on_each_member's_sign": {"agree": 4, "disagree": 0}, "on_each_pair's_order": {"agree": 6, "disagree": 0}}, "PBEsol against r²SCAN": {"on_each_member's_sign": {"agree": 4, "disagree": 0}, "on_each_pair's_order": {"agree": 6, "disagree": 0}, "mean_difference": 0.233, "mean_absolute_difference_as_percent_of_the_mean_size": 7.0, "mean_absolute_difference_in_changes_between_members_as_percent_of_their_mean_size": 7.0}, "RPBE against r²SCAN": {"on_each_member's_sign": {"agree": 4, "disagree": 0}, "on_each_pair's_order": {"agree": 6, "disagree": 0}, "mean_difference": -0.732, "mean_absolute_difference_as_percent_of_the_mean_size": 21.9, "mean_absolute_difference_in_changes_between_members_as_percent_of_their_mean_size": 17.3}}}, {"quantity": "the excess volume, in Å³/Å²", "methods_and_checks": ["DFT at 0 K in the DFT code, on the lowest form that a search with potentials found, but for any that was set aside. r²SCAN relaxed it, and PBEsol and RPBE are single points, scaled to their own bulk volumes. The parted faces keep the boundary's repeat, with no larger reconstruction, and may keep part of the boundary. This sort missed its lab check, of clean boundaries in metals. The median of three of our higher-energy boundaries stood for a polycrystal. The energies were measured hot, and ours are at 0 K. Works of separation are unchecked."], "members": [{"member": "Al", "r²SCAN": 0.35}, {"member": "Cu", "r²SCAN": 0.17}, {"member": "Ir", "r²SCAN": 0.34}, {"member": "Rh", "note": "Few or none of the search's random starts led straight to this form, so a lower one may well exist. The grains are distorted even in their middles (an atom's neighbours lie up to 0.14 Å from their places), so the two boundaries interact. ", "r²SCAN": 0.3}]}]}